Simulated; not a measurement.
{"formula": "Na2TiOS2", "space_group": "P2_1/c", "property": "Seebeck coefficient against doping and temperature", "of": {"carriers": "electrons"}, "method": {"name": "Boltzmann equation at a constant relaxation time, on HSE06's bands with spin–orbit coupling, as our own script fitted them to its levels and r²SCAN's", "program": "The DFT code and BoltzTraP2 26.3.1", "known_error": "In our only tests with gaps over 1 eV in r²SCAN, on three oxides and TiCoSb, whose gaps reach 2.2 eV, it fell short of all 14 measured coefficients, typically by a third. Our checks add no k-points between the lines that a note describes, so a value can occasionally be off by several times what they show, above all where many bands cross near an edge, as in a supercell."}, "notes": ["Each mass is that of one parabolic band with as many electrons and the same conductivity or Seebeck coefficient.", "The values without an axis are for grains of all orientations side by side. In so low a symmetry the axes are the conductivity's principal ones, which are found anew at each doping and temperature.", "While one sign of carrier conducts, the coefficient depends on how the relaxation time changes with energy, and not on its length. The second set of values has scattering in proportion to the density of states, which in doped crystals missed measurements by more, nearly always falling short, and sometimes had the wrong sign.", "Doping only moves the Fermi level in the static crystal's bands, which is crude at 10²¹ per cm³. Phonon drag and polarons are left out, and whether the crystal can be so doped or so heated isn't calculated.", "The remaining notes are on the crystal's structure and ground state.", "The gap in r²SCAN is typically 20 to 30% too narrow, by our tests."], "caution": "Some of these results are doubtful; see the notes after them.", "structure": {"cell": {"a": 6.862, "b": 13.588, "c": 5.739, "beta": 113.26}, "sites": [["Na", "4e", 0.1041, 0.1384, 0.0448], ["Na", "4e", 0.2866, 0.5573, 0.1483], ["Ti", "4e", 0.4776, 0.1835, 0.6592], ["O", "4e", 0.4819, 0.7074, 0.1366], ["S", "4e", 0.1372, 0.1434, 0.5574], ["S", "4e", 0.3088, 0.5583, 0.6486]], "relaxed_in": "r²SCAN", "starting_structure": "a calculated one from the Materials Project"}, "values": {"net_doping_per_cm3": [1e+18, 1e+19, 1e+20, 1e+21], "seebeck_coefficient_microvolt_per_K": {"300 K": [-740, -542, -344, -156], "600 K": [-810, -611, -413, -217], "900 K": [-840, -641, -443, -244]}, "seebeck_coefficient_with_scattering_by_density_of_states_microvolt_per_K": {"300 K": [-698, -499, -303, -128], "600 K": [-785, -586, -389, -196], "900 K": [-823, -625, -426, -229]}, "seebeck_coefficient_by_axis_microvolt_per_K": {"best conducting": {"300 K": [-752, -554, -358, -174], "600 K": [-820, -622, -424, -226], "900 K": [-844, -645, -447, -247]}, "second": {"300 K": [-726, -528, -329, -133], "600 K": [-798, -600, -402, -208], "900 K": [-840, -642, -443, -248]}, "third": {"300 K": [null, null, null, null], "600 K": [null, null, null, null], "900 K": [null, null, null, null]}}, "conductivity_over_relaxation_time_1e18_per_ohm_m_s": {"300 K": [0.0048, 0.048, 0.47, 4.1], "600 K": [0.0034, 0.034, 0.34, 3.2], "900 K": [0.0027, 0.027, 0.27, 2.5]}, "conductivity_over_relaxation_time_by_axis_1e18_per_ohm_m_s": {"best conducting": {"300 K": [0.0079, 0.079, 0.78, 7.2], "600 K": [0.0063, 0.063, 0.63, 6.0], "900 K": [0.0051, 0.051, 0.51, 4.9]}, "second": {"300 K": [0.0037, 0.037, 0.36, 2.9], "600 K": [0.0023, 0.023, 0.23, 2.1], "900 K": [0.0018, 0.018, 0.18, 1.7]}, "third": {"300 K": [null, null, null, null], "600 K": [null, null, null, null], "900 K": [null, null, null, null]}}, "fermi_level_above_the_conduction_band_bottom_eV": {"300 K": [-0.17, -0.11, -0.05, 0.02], "600 K": [-0.39, -0.27, -0.15, -0.02], "900 K": [-0.62, -0.45, -0.27, -0.08]}, "conductivity_mass_in_electron_masses": {"300 K": [5.9, 5.9, 6.0, 6.9], "600 K": [8.3, 8.3, 8.4, 8.9], "900 K": [11, 11, 11, 11]}, "seebeck_mass_in_electron_masses": {"300 K": [6.8, 6.8, 6.7, 6.5], "600 K": [5.8, 5.8, 5.8, 5.5], "900 K": [4.9, 4.9, 4.8, 4.7]}, "highest_power_factor_over_relaxation_time_1e10_W_per_m_K2_s": {"300 K": 10, "600 K": 15, "900 K": 15}, "doping_at_that_power_factor_per_cm3": {"300 K": 8e+20, "600 K": 1e+21, "900 K": 1e+21}, "seebeck_coefficient_at_that_power_factor_microvolt_per_K": {"300 K": -177, "600 K": -217, "900 K": -244}, "gap_of_these_bands_eV": 3.65}, "ground_state": {"method": "r²SCAN", "program": "dft", "energy_above_hull_meV_per_atom": 0, "magnetic_order": "none"}, "notes_on_the_results": {"notes": ["The electrons are so heavy that they may hop rather than move in bands, which the calculation assumes.", "The bands are r²SCAN's, corrected by a fit to HSE06's own levels at 36 k-points. Near the edges the fit misses a point that is left out of it by about 4 meV, on average.", "The bands have a gap of 3.65 eV, against a gap of 2.83 eV in r²SCAN with spin–orbit coupling.", "The sums count the calculated bands' states within 1.2 eV of the band edges, with BoltzTraP2's limit on the Fermi function's argument (fd._FD_XMAX) set to 60. For the second set, our script finds the mean squared velocity at each energy in bins of 0.005 meV, on up to eight randomly shifted k-meshes.", "BoltzTraP2 interpolated the bands from 540 k-points that symmetry leaves distinct, and misses further points near the edges by about 2 meV. The crystal's lattice planes lie up to 13.6 Å apart, so each k-point near a band edge was put on a line of 16 across the zone, at right angles to those planes. As a check, the sums were repeated with lines of half as many, and with a Fourier series that is smoother from one line to the next, each time with other random shifts. That changes the given tables of Seebeck coefficients and conductivities by 3% or less, with a coefficient's size taken as at least 86 μV/K and at most 500. Any that it changes by over 5%, or doesn't give, is null, as is an axis's coefficient wherever its conductivity is. So is any mass or power factor that rests on one, or itself changes by over 10%, or whose best doping isn't settled.", "The highest power factor is sought among the dopings of 10¹⁷ to 10²¹ per cm³ that give the coefficient the carriers' own sign, and leave the Fermi level within 0.5 eV of the gap. At 600 and 900 K it is still rising at one of those limits."]}, "run_times": {"this_property": ["r²SCAN+SOC single point with band energies, 4 runs (24 atoms, 24 k-points): from 25 s (bands at 6 k-points) to 58 s (bands at 72 k-points) on 16 vCPUs, summing to 2.7 min.", "Gaussian-process model of a hybrid's correction to the bands, 3 runs: 1 to 3 s each on 4 vCPUs (AMD EPYC), summing to 6 s.", "HSE06+SOC single point with band energies, 4 runs (24 atoms, 10 k-points, light settings): from 2.3 min (bands at 6 k-points) to 2.8 min (bands at 9 k-points) on 32 vCPUs (Intel Xeon), summing to 10 min.", "r²SCAN+SOC single point with band energies, 6 runs (24 atoms, 24 k-points): from 69 s to 2.5 min (both of those: bands at 74 k-points) on 16 vCPUs (Intel Xeon), summing to 12 min.", "BoltzTraP2, band interpolation and Boltzmann transport, 3 runs (24 atoms, 26 bands): from 35 s (300 irreducible k-points) to 89 s (540 irreducible k-points) on 4 vCPUs (AMD EPYC), summing to 2.7 min.", "Together these used 9.7 vCPU-hours."]}}